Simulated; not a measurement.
{"formula": "WO3", "space_group": "Pm", "property": "elastic stiffness", "method": {"name": "r²SCAN, from the stresses under small strains with the atoms relaxed, at 0 K", "program": "dft", "known_error": "In our tests of r²SCAN on semiconductors and insulators without moments, the bulk modulus was typically 6% from the measured one (167 crystals), and the shear modulus 4%, mostly too high (57)."}, "notes": ["The values leave out spin–orbit coupling.", "The remaining notes are on the crystal's structure and ground state.", "In a wide-gap oxide of Ti, V, Nb, Ta, Mo or W, the gap in r²SCAN is typically 0 to 15% below the measured edge of absorption, by our tests.", "With spin–orbit coupling a gap in r²SCAN is usually too narrow, so it needn't be nearer the real one than the gap without."], "caution": "Some of these results are doubtful; see the notes after them.", "structure": {"cell": {"a": 7.648, "b": 7.25, "c": 8.109, "beta": 100.1}, "sites": [["W", "1a", 0, 0, 0], ["W", "1a", 0.4863, 0, 0.0336], ["W", "1b", 0.5998, 0.5, 0.6068], ["W", "2c", 0.2194, 0.2549, 0.6977], ["W", "2c", 0.8427, 0.2444, 0.3269], ["O", "1a", 0.2333, 0, 0.6457], ["O", "1a", 0.2919, 0, 0.1196], ["O", "1a", 0.7708, 0, 0.9365], ["O", "1a", 0.865, 0, 0.4137], ["O", "1b", 0.2127, 0.5, 0.7809], ["O", "1b", 0.7062, 0.5, 0.808], ["O", "1b", 0.8517, 0.5, 0.2741], ["O", "2c", 0.0515, 0.2924, 0.5176], ["O", "2c", 0.0731, 0.1794, 0.8594], ["O", "2c", 0.4074, 0.3259, 0.5945], ["O", "2c", 0.4257, 0.185, 0.8882], ["O", "2c", 0.6419, 0.18, 0.1864], ["O", "2c", 0.7104, 0.3208, 0.4971], ["O", "2c", 0.9911, 0.1818, 0.1766]], "relaxed_in": "r²SCAN", "starting_structure": "a calculated one from the Materials Project"}, "values": {"bulk_modulus_GPa": null, "shear_modulus_GPa": null, "young_modulus_GPa": null, "poisson_ratio": null, "elastically_stable": null, "elastic_constants_GPa": null, "density_g_per_cm3": 6.09}, "measured": ["Measured on WO3 (P21/c): density 7.16 g/cm³.", "Measured on WO3 (P21/c): density 7.16 g/cm³ (specific gravity).", "Measured on WO3 (monoclinic, P21/c): density 7.2 g/cm³."], "ground_state": {"method": "r²SCAN", "program": "dft", "energy_above_hull_meV_per_atom": 59, "magnetic_order": "none"}, "notes_on_the_results": {"notes": ["A strain of about 1% moves atoms by up to 0.26 Å, too far for the stresses to be taken as linear in it, so there are no reliable elastic constants. The crystal is very soft along that motion, or unstable. Atoms of the site O6, counting that element's sites in the structure's order, move furthest, one of them roughly along b, under the strain ε₂ = −1%, ε₄ = +1.5% (x along a and y in the plane of a and b).", "A linear fit to the stresses all the same gives, in GPa, C₁₁ = 121, C₁₂ = 39.8, C₁₃ = 68.0, C₂₂ = 179, C₂₃ = 26.9, C₃₃ = 73.8, C₄₄ = 28.6, C₅₅ = 46.6, C₆₆ = 29.1, C₁₅ = −10.3, C₂₅ = −1.2, C₃₅ = 9.0, C₄₆ = −15.8 (atoms relaxed under strains of about 1%, x along a and y in the plane of a and b). Hill's mean of those gives a bulk modulus of 66.6 GPa and a shear modulus of 29.3 GPa. These numbers may be far off, and don't count as results.", "The remaining notes are on the crystal's structure and ground state.", "The crystal lies 59 meV per atom above another structure of this formula, a measured one (COD 2106293) in space group P-1."]}, "run_times": {"this_property": ["r²SCAN relaxation in a fixed cell for the elastic constants, 8 runs (28 atoms, 40 k-points): from 30 s (7 steps) to 1.9 min (10 steps) on 16 vCPUs, summing to 7.8 min."]}}